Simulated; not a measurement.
{"formula": "Sc6NiRu", "space_group": "I4/mmm", "property": "Bader charges", "method": {"name": "r²SCAN, with Bader's analysis of an all-electron density by linearised augmented plane waves (LAPW), on the structure that was relaxed by PAW", "program": "The DFT code, after a first analysis in the DFT code", "known_error": "LAPW is used since a first analysis by PAW showed a very flat density between the atoms. There a small change of the density can create, remove or multiply the electrons outside the atoms, and the DFT code warns that even a small error or strain can change an atom's charge by over 1 e. We give no figure for LAPW's own error, and these values are for one functional, one volume and one k-mesh, and for its default basis. A larger basis can still change or remove a faint maximum."}, "notes": ["Sites are numbered by element in the order of the structure's list, and are given only where an element's atoms differ by 0.05 e or more.", "A Bader charge is not an oxidation state: in a salt it's usually smaller, and in an alloy it also counts how the atoms share the space.", "Our own script averages the atoms' charges, and gives any maximum of the density on a bond between two like atoms of a non-metal or metalloid to those atoms.", "Electrons between the atoms, as in an electride, count as an atom's unless the density has a maximum there.", "The remaining notes are on the crystal's structure and ground state.", "r²SCAN can give a metal moments that are too large, or that the real one lacks, and can choose the wrong order."], "structure": {"cell": {"a": 4.579, "c": 15.759}, "sites": [["Sc", "4e", 0, 0, 0.2515], ["Sc", "8g", 0, 0.5, 0.0975], ["Ni", "2a", 0, 0, 0], ["Ru", "2b", 0, 0, 0.5]], "relaxed_in": "r²SCAN", "starting_structure": "a calculated one from the Alexandria database"}, "values": {"mean_charges_e": {"Sc": 0.78, "Ni": -1.85, "Ru": -2.64}, "charges_of_unlike_sites_e": {"Sc1": 0.0, "Sc2": 1.17}, "mean_basin_volumes_Å3": {"Sc": 17.9, "Ni": 24.8, "Ru": 31.4}, "electrons_outside_the_atoms_per_formula_unit": 0.21}, "ground_state": {"method": "r²SCAN", "program": "dft", "energy_above_hull_meV_per_atom": 63, "magnetic_order": "ferromagnetic"}, "notes_on_the_results": {"notes": ["The density has maxima away from the nuclei, whose 0.21 electrons per formula unit belong to no atom.", "Those maxima are faint: on the way to a nearby nucleus the density falls by at most 0.057%. The charges of a formula unit's atoms add up to the electrons outside the atoms, and so depend on them too.", "No other run in this record confirms LAPW's figures.", "The LAPW run was spin-polarised, and its cell of 8 atoms ended with an absolute magnetisation of 4.74 μB, for the first analysis's 4.67."]}, "run_times": {"this_property": ["r²SCAN single point with Bader charges (8 atoms, 576 k-points, spin-polarised): 69 s on 4 vCPUs (AMD EPYC).", "r²SCAN all-electron LAPW single point with Bader charges (8 atoms, 576 k-points, spin-polarised): 10 min on 4 vCPUs (Intel Xeon).", "Together these used 46 vCPU-minutes."]}}